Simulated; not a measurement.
{"formula": "Sc2Co4Ga3", "space_group": "Cmce", "property": "altermagnetism and spin splitting", "method": {"name": "r²SCAN", "program": "dft", "known_error": "Its classing of a given order agreed with a second analysis for all 137 antiferromagnets in our tests, so it is as sure as the calculated order and structure."}, "notes": ["In the calculated order, spins are parallel out to 2.56 Å, and opposed in half of the Co2–Co2 pairs at 3.54 Å and in half of the Co1–Co1 pairs at 4.15 Å. An element's sites are numbered as they come in the structure. The real crystal's pattern can be another.", "The remaining notes are on the crystal's structure and ground state.", "r²SCAN puts the magnetic metals Cr, Fe and Co too low in energy beside many of their compounds, so one that has been made can seem unstable, most of all where that element is among its competing phases.", "r²SCAN can give a metal moments that are too large, or that the real one lacks, and can choose the wrong order."], "caution": "The crystal's structure or ground state is in some doubt; see the notes after the results.", "values": {"is_altermagnet": false, "largest_spin_moment_within_a_sphere_μB": 1.41, "best_other_order_less_best_altermagnet_meV_per_magnetic_atom": -109}, "structure": {"cell": {"a": 5.118, "b": 14.743, "c": 6.872}, "sites": [["Sc", "8f", 0, 0.0984, 0.4079], ["Co", "8e", 0.25, 0.4209, 0.25], ["Co", "8f", 0, 0.167, -0.0036], ["Ga", "4a", 0, 0, 0], ["Ga", "8e", 0.25, 0.2534, 0.25]], "relaxed_in": "r²SCAN", "starting_structure": "a calculated one from the Alexandria database"}, "ground_state": {"method": "r²SCAN", "program": "dft", "energy_above_hull_meV_per_atom": 80, "magnetic_order": "antiferromagnetic", "kind_of_order_is_decided_in_this_method": false}, "notes_on_the_results": {"notes": ["It isn't an altermagnet, since a translation takes one spin's atoms to the other's, which makes the two spins' bands the same at every k-point. Of the orders that were searched, the best altermagnet lies 109 meV per Co higher. That compares the best order of each sort on the structure and k-points of the search's rougher runs, and so leaves out what each gains by relaxing.", "The remaining notes are on the crystal's structure and ground state.", "The magnetic order is undecided, since the lowest states are too close to rank with confidence.", "In its magnetic order, a distortion strains the crystal by up to 0.3%, which is averaged out in the structure that is given."]}}